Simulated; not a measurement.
{"formula": "Y5Pb3", "space_group": "P6_3/mcm", "property": "relaxed structure and ground state", "method": {"name": "rev-vdW-DF2", "program": "VASP 6.6.1", "in_general": "The crystal is relaxed with density functional theory in VASP, a plane-wave PAW code, using rev-vdW-DF2, a nonlocal van der Waals functional, with spin. DFT starts from a learned potential's guess (PET-MAD or PET-OMat) where that lies near the starting structure, and from the starting structure too where the guess goes far. A few collinear magnetic orders are tried wherever a moment survives, and the relaxation keeps the starting symmetry unless such an order lowers it. All this is at 0 K, for perfectly ordered crystals, without zero-point energy, spin–orbit coupling or a Hubbard U. VASP gives the energies, forces and stresses, and our own optimiser moves the atoms and the cell, with the stress corrected for the finite cutoff."}, "values": {"volume_Å3_per_atom": 28.94, "density_g_per_cm3": 7.65, "formation_energy_eV_per_atom": -0.626, "band_gap_eV": 0.0, "magnetic_order": "none"}, "structure": {"cell": {"a": 9.004, "c": 6.595}, "sites": [["Y", "4d", "1/3", "2/3", 0], ["Y", "6g", 0.2389, 0, 0.25], ["Pb", "6g", 0.6059, 0, 0.25]], "relaxed_in": "rev-vdW-DF2", "starting_structure": "a calculated one from the Materials Project", "before_relaxation": {"space_group": "P6_3/mcm", "cell": {"a": 9.034, "c": 6.658}, "sites": [["Y", "4d", "1/3", "2/3", 0], ["Y", "6g", 0.2389, 0, 0.25], ["Pb", "6g", 0.6065, 0, 0.25]]}}, "notes_on_the_results": {"notes": ["Relaxed Y₅Pb₃: space group P6_3/mcm, 16 atoms in the primitive cell, 28.94 Å³ per atom, 7.65 g/cm³", "Neighbours: Y1 has 6 Pb at 3.22 Å and 8 Y (2 at 3.30 and 6 at 3.87 Å). Y2 has 5 Pb (2 at 3.10, 1 at 3.30 and 2 at 3.58 Å) and 10 Y (2 at 3.73, 4 at 3.87 and 4 at 3.94 Å). Pb has 9 Y at 3.10 to 3.58 Å. The shortest Pb–Pb distance is 3.81 Å.", "Formation energy: −0.626 eV per atom, from hcp Y (space group P6_3/mmc) and fcc Pb (space group Fm-3m).", "Magnetism: no moments. No lower state came from starting with parallel spins.", "Band gap (rev-vdW-DF2): none, so it is a metal. The density of states at the Fermi level, averaged over about 0.1 eV, is 0.58 per eV per atom."]}, "run_times": {"this_calculation": ["VASP, rev-vdW-DF2 single point, 4 runs (16 atoms): from 1.9 min (12 k-points, spin-polarised, light settings) to 4.5 min (150 k-points) on 32 vCPUs, summing to 13 min.", "The learned potential PET-OMat, finite-difference Hessian to precondition DFT's relaxation (16 atoms): 8 s on 4 vCPUs (AMD EPYC).", "VASP, rev-vdW-DF2 relaxation (16 atoms, 80 k-points, 6 steps): 15 min on 32 vCPUs (AMD EPYC).", "VASP, rev-vdW-DF2 single point with band energies (16 atoms, 150 k-points, bands at 35 k-points): 8.5 min on 32 vCPUs (AMD EPYC).", "Together these used 20 vCPU-hours."]}}